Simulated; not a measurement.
{"fragment": "IrCl(CO)3", "formula": "IrC3O3Cl", "covered_by": "CH3*, 6 in the cell, or 5.8 a nm²", "face": "Ir(111)", "about": "Part of a network of reactions for the thermal atomic layer deposition of Ir on itself. The slab was cut from the crystal at rev-vdW-DF2's lattice (a = 3.859 Å), and is 11.1 Å thick, with its lowest 67% of atoms held. In rev-vdW-DF2's tests of this slab with Cl, CO and an adatom, a finer k-mesh than the energies' moved an energy of adsorption by up to 0.02 eV (1.0%), a wider cell (where the site was the same) by 0.05 eV (2.3%), and more held layers by 0.06 eV (2.9%), where the percentages are of those energies' mean size.", "method": "Plane-wave PAW DFT in our DFT code. rev-vdW-DF2 made the structures and vibrations, from starts that learned potentials proposed, and r²SCAN+rVV10, optB88-vdW and RPBE are single points on those structures. optB88-vdW is close kin to rev-vdW-DF2, so their agreement shows little. RPBE has no dispersion, so it binds large fragments too weakly, to the slab and to each other. A star marks what is adsorbed. Energies are electronic, with no zero-point energy unless they say so. PET-MAD ran with D3 dispersion. The slab is Ir96, with its lowest 64 atoms held, in a cell of 1.03 nm² by 30 Å, with a dipole correction. Its k-mesh is 2×2 shifted for structures and 3×3 shifted for energies, which are extrapolated from a Gaussian smearing of 0.2 eV. Each energy had a search for lower electronic states. rev-vdW-DF2's also tested for a magnet, and the other methods have spin only where it found one. In a bond or a structure the slab's atoms are marked (s) and the layer's (l), and z is from the slab's highest atom under the layer alone. Atoms count as bonded within 1.22 times the sum of their covalent radii plus 0.1 Å, and hollows of different stacking aren't told apart. Wavenumbers are with the slab held still, so by the reduced mass the stretch of a bond to one of its atoms is too low, by up to about half where that atom is much the lighter. The layer is held still too, so the stretch of a heavy atom's bond to one of its light atoms can be several times too low. The layer's copies are spectators, and whatever the equation names is added to them. Every structure has that same count, which stay whole on the slab but are arranged anew, and its energy is taken against the layer alone, as its own search arranged it, which needn't be the lowest way. What is added can squeeze the spectators into the rest of a small cell, which can cost more than on a wide face at this coverage. Only a metal atom that is added, bare or in a complex, may bond to spectators, and not if one of its ligands is their like. Any other bond to one counts as another species, and so as another step. Whether such a layer would form, or last at a process's temperature, isn't tested here.", "the_layer_alone_in_rev-vdW-DF2": {"copies_by_their_bonds": {"C to 1 Ir": 6}}, "known_errors": ["Against 9 binding energies of H, O and small molecules on Ru, Rh and Ir, derived from measurements, the mean absolute error was 0.33 eV (29% of the mean size) in rev-vdW-DF2, 0.49 (43%) in r²SCAN+rVV10, 0.33 (29%) in optB88-vdW and 0.29 (25%) in RPBE. In rev-vdW-DF2, all of them were too strong. RPBE's error is mostly that of NH₃ and two alkanes, which it binds too weakly or not at all. In rev-vdW-DF2, 7 differences between them of over 0.2 eV (0.61 on average) were 25% off, and 100% had the right sign. So rev-vdW-DF2 missed our pass mark (0.2 eV and 25%, with differences under 50% off and 85% right in sign). Trends between faces are barely tested. No measured case had a halogen, a precursor or a large ligand, or was on Mo or a compound.", "In all 26 whole reactions that were checked against tabulated enthalpies (of metal halides, carbonyls and RuO₄), all four methods put the way from the gaseous precursor to the film too far uphill, by a mean 1.6 to 1.9 eV a molecule (47% to 57% of the mean size). Their spread doesn't show this error, and how it's shared among the steps is unknown.", "That check is of clean faces. Among spectators only two values were checked, water's binding among O on Ru and CO's barrier to burning among O on Rh (with 0.44 of a layer, against the measured 0.5), and the mean absolute error was 0.18 eV (20% of the mean size) in rev-vdW-DF2, 0.33 (37%) in r²SCAN+rVV10, 0.18 (21%) in optB88-vdW and 0.27 (30%) in RPBE. These are too few for a pass.", "A lower arrangement may exist. A fragment that is no step's reactant has seldom had such a start.", "Of 161 random states and tops on covered faces, a search twice as long from another seed found one lower by over 0.1 eV for 29 (18%), by 1.12 eV at most, and only a higher one for 25. It found one for 1 of the 2 that had none.", "In 14 random cases with no spin in the narrower cells, VASP's r²SCAN+rVV10 gave the saddles' heights over their two ends within 0.008 eV of this program's on average (1.0% of their mean size), and 0.04 eV at worst."], "search": "The learned potential PET-MAD relaxed 56 starts, and then 32 changes to the lowest. The starts brought the free molecule down onto the layer or into a hole in it, or took its poses from the clean face, so a lower form may lie behind a barrier. Some were set aside, as it broke up (2 starts). Another learned potential relaxed the lowest again. DFT relaxed 6 of the proposed structures.", "reaction": "IrCl(CO)3(g) → IrCl(CO)3*", "its_energy_eV": {"covered": {"rev-vdW-DF2": -2.29, "r²SCAN+rVV10": -2.93, "optB88-vdW": -2.18, "RPBE": 0.29, "range": "3.22 eV, 167% of their mean size (0.75 eV without RPBE)", "signs": "differ, but only by RPBE's"}, "clean": {"rev-vdW-DF2": -3.33, "r²SCAN+rVV10": -3.95, "optB88-vdW": -3.24, "RPBE": -1.56}}, "rise_from_the_clean_face_eV": {"rev-vdW-DF2": 1.04, "r²SCAN+rVV10": 1.03, "optB88-vdW": 1.06, "RPBE": 1.85, "range": "0.82 eV, 66% of their mean size (0.03 eV without RPBE)", "signs": "agree"}, "entrance": "PET-MAD pressed the molecule through the layer onto the slab and lifted it off in several ways, and DFT relaxed only the highest point of the lowest one or two, with the height of its centre held and springs that keep its bonds from stretching far, which can raise it. A point whose layer then moved by over 0.8 Å is passed over, so the easiest way in may be lower. It lay 3.3 Å from the slab, and at -0.45 eV against the free molecule in rev-vdW-DF2. So no clear barrier over the gas was seen, but the potential may hide one further in. The layer moved by up to 0.7 Å in that relaxation, so a point further in may lie higher.", "in_rev-vdW-DF2": {"bonded": "Ir to 3 Ir; C to 1 Ir; Cl to 1 Ir", "bonded_on_the_clean_face": "Ir to 3 Ir; C to 1 Ir (×2); Cl to 1 Ir", "bonds_to_the_slab_Å": {"Ir1–Ir(s)": [2.71, 2.71, 2.93], "C2–Ir(s)": [1.98], "Cl8–Ir(s)": [2.37]}, "own_bonds_Å": {"Ir1–C2": 2.06, "C2–O3": 1.19, "Ir1–C4": 1.9, "C4–O5": 1.15, "Ir1–C6": 1.91, "C6–O7": 1.15, "Ir1–Cl8": 2.59}, "bader_charge_e": -0.32, "bader_charges_e": {"Ir1": 0.56, "C2": 0.81, "O3": -1.1, "C4": 0.98, "O5": -1.09, "C6": 0.99, "O7": -1.09, "Cl8": -0.38}, "work_function_eV": {"the_layer_alone": 4.97, "with_it": 5.29}, "wavenumbers_cm-1": "54 70 76 81 102 112 122 137 153 197 246 277 388 399 420 438 447 456 505 517 582 1757 1984 2030", "to_the_nearest_spectators_Å": ["C6–H(l) 2.31", "C4–H(l) 2.42", "C6–H(l) 2.61"], "structure_Å": "Ir1 0.00 0.00 2.20; C2 -1.84 0.91 2.04; O3 -2.61 1.12 2.92; C4 0.61 1.18 3.56; O5 0.94 1.80 4.48; C6 -0.59 -1.18 3.58; O7 -0.83 -1.81 4.51; Cl8 2.17 -1.41 2.28; Ir(s) -0.34 -1.36 -0.11; Ir(s) -1.73 1.02 0.07; Ir(s) 1.02 0.99 -0.11; Ir(s) 2.41 -1.37 -0.08; H(l) -2.63 -1.52 2.56; H(l) 0.90 3.19 2.23; H(l) -0.23 -3.40 2.26"}, "doubts": ["Some of these results are doubtful; see the notes after them."], "notes_on_the_results": {"doubts": ["In rev-vdW-DF2 1 of 6 starts of IrCl(CO)3* didn't stay as they were. The lowest of those became Ir(CO)3* + Cl*, 0.16 eV below the given state, which may be short-lived.", "On PET-MAD 22 of 64 starts of IrCl(CO)3* on the clean face broke up, so it may split as it lands. Its state is only the lowest that stayed whole."]}, "run_times": ["a search for a fragment's layers with the learned potential PET-MAD (152 atoms): 4,405 s on 16 vCPUs (AMD EPYC).", "anneals by molecular dynamics, and relaxations with a learned potential, and not DFT (120 atoms): 100 s on one shared H100.", "relaxations with a learned potential, and not DFT, 2 runs (120 to 128 atoms): 1 to 2 s each on one shared H100.", "rev-vdW-DF2 relaxation of a slab in our DFT code, 10 runs (120 to 128 atoms): 123 to 1,044 s each on 16 vCPUs (AMD EPYC, Intel Xeon).", "rev-vdW-DF2 single point on a slab in our DFT code, with a search for lower electronic states, 6 runs (120 to 128 atoms): 61 to 1,885 s each on 16 vCPUs (AMD EPYC, Intel Xeon).", "a search for a fragment's poses with the learned potential PET-MAD (104 atoms): 757 s on 16 vCPUs (AMD EPYC).", "a search for a fragment's poses among spectators with the learned potential PET-MAD (128 atoms): 1,456 s on 16 vCPUs (AMD EPYC).", "r²SCAN+rVV10 single point on a slab in our DFT code, with a search for lower electronic states, 3 runs (120 to 128 atoms): 263 to 471 s each on 16 vCPUs (AMD EPYC, Intel Xeon).", "optB88-vdW single point on a slab in our DFT code, with a search for lower electronic states, 3 runs (120 to 128 atoms): 87 to 326 s each on 16 vCPUs (AMD EPYC, Intel Xeon).", "RPBE single point on a slab in our DFT code, with a search for lower electronic states, 3 runs (120 to 128 atoms): 74 to 140 s each on 16 vCPUs (AMD EPYC, Intel Xeon).", "rev-vdW-DF2 force constants of an adsorbate by finite differences in our DFT code, 2 runs (128 atoms): 744 to 1,030 s each on 16 vCPUs (AMD EPYC, Intel Xeon).", "rev-vdW-DF2 relaxation with a molecule's height held in our DFT code, with the learned potential PET-MAD choosing the steps (128 atoms): 471 s on 16 vCPUs (Intel Xeon)."]}